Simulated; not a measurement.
{"formula": "C7H9FO3", "space_group": "P2_12_12_1", "property": "band gap", "method": {"name": "HSE06, without phonons or spin–orbit coupling, but for the values that name the coupling", "program": "dft", "known_error": "In our tests on crystals of molecules or rare-gas atoms, HSE06's gap was 2 to 4.6 eV narrower than our G₀W₀'s and 3.8 narrower than one measured band gap, though 0.3 above one edge of absorption."}, "notes": ["HSE06's band edges were sought on its k-mesh, at points where the ground state's bands lie at or near their edges, and where its own levels pointed to a narrower gap. So a place that symmetry doesn't fix is usually taken from those bands, and is only rough.", "Coordinates of k are in the reciprocal axes of the conventional cell."], "values": {"band_gap_eV": 4.62, "gap_type": "indirect", "valence_top_at": "zone-boundary point k = (0.5, 0, 0)", "conduction_bottom_at": "Γ", "least_direct_gap_eV": 4.76, "least_direct_gap_at": "near k = (0.4, 0, 0)", "band_gap_with_spin_orbit_eV": 4.62}, "structure": {"cell": {"a": 4.435, "b": 10.518, "c": 15.406}, "sites": [["C", "4a", 0.1003, 0.1186, 0.4105], ["C", "4a", 0.1008, 0.1338, 0.2504], ["C", "4a", 0.174, 0.2054, 0.3333], ["C", "4a", 0.1726, 0.0563, 0.824], ["C", "4a", 0.2087, 0.9849, 0.7447], ["C", "4a", 0.1837, 0.0791, 0.9841], ["C", "4a", 0.2534, 0.9915, 0.4027], ["H", "4a", -0.0055, 0.6705, 0.8331], ["H", "4a", 0.0106, 0.2321, 0.5075], ["H", "4a", 0.0343, 0.291, 0.3375], ["H", "4a", 0.017, 0.028, 0.0232], ["H", "4a", 0.1173, 0.9173, 0.5259], ["H", "4a", 0.1379, 0.6068, 0.2495], ["H", "4a", 0.0666, 0.149, 0.8187], ["H", "4a", 0.1446, 0.6014, 0.0901], ["H", "4a", 0.1017, 0.1748, 0.9707], ["O", "4a", 0.0172, 0.7637, 0.8349], ["O", "4a", 0.0925, 0.0164, 0.6752], ["O", "4a", 0.182, 0.1783, 0.4895], ["F", "4a", 0.1501, 0.2104, 0.1784]], "relaxed_in": "r²SCAN+rVV10", "starting_structure": "a measured one from the Crystallography Open Database"}, "ground_state": {"method": "r²SCAN+rVV10", "program": "dft", "energy_above_hull_meV_per_atom": 240, "band_gap_eV": 3.48, "magnetic_order": "none"}, "notes_on_the_results": {"notes": ["Spin–orbit coupling doesn't change the gap in r²SCAN on this structure, and so is taken not to change HSE06's.", "The remaining notes are on the crystal's structure and ground state.", "Its volume ends 8% smaller than in the measured structure from which it began. The calculation leaves out thermal and zero-point expansion."]}, "run_times": {"this_property": ["HSE06 single point with band energies (80 atoms, 10 k-points, bands at 6 k-points): 75 s on 32 vCPUs (Intel Xeon).", "r²SCAN single point, 2 runs (80 atoms): 17 s (16 k-points) and 32 s (60 k-points) on 16 vCPUs (Intel Xeon).", "r²SCAN single point with band energies, 2 runs (80 atoms, 16 k-points): 36 s (bands at 37 k-points) and 36 s (bands at 15 k-points) on 16 vCPUs (Intel Xeon).", "r²SCAN+SOC single point with band energies (80 atoms, 16 k-points, with a search for the band edges over many further k-points): 5.1 min on 16 vCPUs (Intel Xeon).", "Together these used 2.6 vCPU-hours.", "Of these, the runs added for a study of the band edges with spin–orbit coupling (methods run: r²SCAN, r²SCAN+SOC) used 1.9 vCPU-hours.", "A calculation may also rest on runs that weren't added for it."]}}